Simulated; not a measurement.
{"formula": "ZrTi5Ni6", "space_group": "Cmmm", "property": "magnetic ground state among collinear orders", "method": {"name": "r²SCAN", "program": "dft", "known_error": "On metals with no moment on V to Ni or in an f shell in our tests, it told rightly whether a magnet has a net moment or is an antiferromagnet in 4 of 7, gave moments to 7 of 18 that have no magnetic order, and made weak magnets' moments several times too large. Its competing phases and elements may have used any of our builds. Put on one zero, their energies agreed within 0.13 meV per atom in nine of ten, but about one magnetic run in fifty ended in another state."}, "notes": ["The moments are spins alone, and a site's is that within a sphere whose radius is about 0.4 of its atom's shortest bond.", "A label such as Ti2 counts that element's sites, in the structure's order.", "r²SCAN can give a metal moments that are too large, or that the real one lacks, and can choose the wrong order."], "caution": "Some of these results are doubtful; see the notes after them.", "structure": {"cell": {"a": 4.165, "b": 12.491, "c": 6.429}, "sites": [["Zr", "2a", 0, 0, 0], ["Ti", "2d", 0, 0, 0.5], ["Ti", "4i", 0, 0.3243, 0], ["Ti", "4j", 0, 0.3339, 0.5], ["Ni", "4l", 0, 0.5, 0.284], ["Ni", "8n", 0, 0.1679, 0.2847]], "relaxed_in": "r²SCAN", "starting_structure": "a calculated one from the Alexandria database"}, "values": {"magnetic_order": "antiferromagnetic", "kind_of_order_is_decided_in_this_method": true, "net_moment_μB_per_formula_unit": 0.0, "site_moments_μB": {"Zr": [0.16, -0.16], "Ti2": [0.67, -0.67]}, "list_of_orders": [{"order": "spins opposed in none of the Ti2–Ti2 pairs at 2.79 Å, none at 4.39 Å and all at 6.43 Å (0.1 μB on Zr)", "energy_meV_per_magnetic_atom": -4.2}, {"order": "spins opposed in none of the Ti2–Ti2 pairs at 2.79 Å, all at 4.39 Å and all at 6.43 Å (no moment on Zr)", "energy_meV_per_magnetic_atom": -3.5}, {"order": "parallel spins (0.1 μB on Zr)", "energy_meV_per_magnetic_atom": 0}, {"order": "spins opposed in all of the Ti2–Ti2 pairs at 2.79 Å, none at 4.39 Å, all of the Zr–Zr pairs at 6.43 Å and all of the Ti2–Ti2 pairs at 6.43 Å (0.5 μB on Ti)", "energy_meV_per_magnetic_atom": 48}]}, "ground_state": {"method": "r²SCAN", "program": "dft", "energy_above_hull_meV_per_atom": 61}, "notes_on_the_results": {"notes": ["By their coarse meshes of k-points, the list's energies can be several meV off.", "Spins are parallel out to 6.05 Å, and opposed in all of the Ti2–Ti2 pairs at 6.43 Å and in none at 6.52 Å. The spins form alternating (001) layers, 6.4 Å apart.", "This is the lowest state found from 14 collinear starts. The list's distances and energies, per magnetic atom, are from rougher runs with fewer k-points, on the structure relaxed from parallel spins. The order that ends lowest has none of Ti2–Ti2 at 2.79 Å, none at 4.39 Å, all of Zr–Zr at 6.43 Å and all of Ti2–Ti2 at 6.43 Å opposed. With the full k-points, and relaxed only where that promised a gain, this state lies 4.3 meV per magnetic atom below parallel spins. Relaxing this order promised next to no gain, so its structure is the one to which the parallel start relaxed. The list leaves out further states, from +1.3 up. The atoms that count as magnetic here are 2/5 of the Ti."]}}